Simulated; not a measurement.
{"formula": "Rb3ScCl6", "space_group": "Fm-3m", "property": "Seebeck coefficient against doping and temperature", "of": {"carriers": "electrons"}, "method": {"name": "Boltzmann equation at a constant relaxation time, on HSE06's bands with spin–orbit coupling, as our own script fitted them to its levels and r²SCAN's", "program": "The DFT code and BoltzTraP2 26.3.1", "known_error": "In our only tests with gaps over 1 eV in r²SCAN, on three oxides and TiCoSb, whose gaps reach 2.2 eV, it fell short of all 14 measured coefficients, typically by a third."}, "notes": ["BoltzTraP2 interpolated the bands from 29 k-points that symmetry leaves distinct, and misses further points near the edges by about 1 meV.", "Each mass is that of one parabolic band with as many electrons and the same conductivity or Seebeck coefficient.", "While one sign of carrier conducts, the coefficient depends on how the relaxation time changes with energy, and not on its length. The second set of values has scattering in proportion to the density of states, which in doped crystals missed measurements by more, nearly always falling short, and sometimes had the wrong sign.", "Doping only moves the Fermi level in the static crystal's bands, which is crude at 10²¹ per cm³. Phonon drag and polarons are left out, and whether the crystal can be so doped or so heated isn't calculated.", "The remaining notes are on the crystal's structure and ground state.", "A real form can lie above another if it is made at high pressure or temperature. DFT can also misrank two forms, as r²SCAN puts rutile above anatase, and hcp Co above bcc.", "The gap of a halide in r²SCAN+rVV10 is typically 25 to 35% too narrow, by our tests."], "caution": "Some of these results are doubtful; see the notes after them.", "structure": {"cell": {"a": 10.97}, "sites": [["Rb", "4a", 0, 0, 0], ["Rb", "8c", 0.25, 0.25, 0.25], ["Sc", "4b", 0.5, 0.5, 0.5], ["Cl", "24e", 0.2748, 0, 0]], "relaxed_in": "r²SCAN+rVV10", "starting_structure": "a measured one from the Crystallography Open Database"}, "values": {"net_doping_per_cm3": [1e+18, 1e+19, 1e+20, 1e+21], "seebeck_coefficient_microvolt_per_K": {"300 K": [-737, -538, -340, -142], "600 K": [-783, -585, -386, -186], "900 K": [-807, -609, -410, -210]}, "seebeck_coefficient_with_scattering_by_density_of_states_microvolt_per_K": {"300 K": [-716, -517, -319, -121], "600 K": [-768, -572, -374, -175], "900 K": [-863, -669, -472, -287]}, "conductivity_over_relaxation_time_1e18_per_ohm_m_s": {"300 K": [0.01, 0.1, 1.0, 9.3], "600 K": [0.007, 0.069, 0.69, 6.2], "900 K": [0.0049, 0.049, 0.49, 4.5]}, "fermi_level_above_the_conduction_band_bottom_eV": {"300 K": [-0.17, -0.11, -0.05, 0.02], "600 K": [-0.39, -0.27, -0.15, -0.02], "900 K": [-0.62, -0.45, -0.27, -0.08]}, "conductivity_mass_in_electron_masses": {"300 K": [2.7, 2.7, 2.8, 3.0], "600 K": [4.1, 4.1, 4.1, 4.5], "900 K": [5.7, 5.7, 5.8, 6.3]}, "seebeck_mass_in_electron_masses": {"300 K": [6.6, 6.6, 6.5, 5.6], "600 K": [4.7, 4.7, 4.7, 4.2], "900 K": [3.8, 3.8, 3.8, 3.5]}, "highest_power_factor_over_relaxation_time_1e10_W_per_m_K2_s": {"300 K": 20, "600 K": 22, "900 K": 20}, "doping_at_that_power_factor_per_cm3": {"300 K": 6e+20, "600 K": 9e+20, "900 K": 1e+21}, "seebeck_coefficient_at_that_power_factor_microvolt_per_K": {"300 K": -184, "600 K": -196, "900 K": -210}, "gap_of_these_bands_eV": 5.73}, "ground_state": {"method": "r²SCAN+rVV10", "program": "dft", "energy_above_hull_meV_per_atom": 77, "magnetic_order": "none"}, "notes_on_the_results": {"notes": ["The bands are r²SCAN's, corrected by a fit to HSE06's own levels at 25 k-points. Near the edges the fit misses a point that is left out of it by about 7 meV, on average.", "The bands have a gap of 5.73 eV, against a gap of 4.60 eV in r²SCAN with spin–orbit coupling.", "Within 0.3 eV of their bottom, the conduction bands have minima at X (one valley) and at Γ (one valley, shared by 2 bands, 0.01 eV higher). Valleys with a barrier of under 15 meV between them count as one.", "The highest power factor is sought among the dopings of 10¹⁷ to 10²¹ per cm³ that give the coefficient the carriers' own sign, and leave the Fermi level within 0.5 eV of the gap. At 900 K it is still rising at one of those limits.", "The remaining notes are on the crystal's structure and ground state.", "Its volume ends 8% larger than in the measured structure from which it began, which is beyond the usual error.", "The crystal lies 77 meV per atom above another structure of this formula, one built by analogy with a form of K₃ScCl₆, in space group P2_1/c."]}, "run_times": {"this_property": ["r²SCAN single point, 2 runs (10 atoms): 6 s (5×5×5 k-mesh) and 8 s (3×3×3 k-mesh) on 4 vCPUs (AMD EPYC).", "r²SCAN single point with band energies, 2 runs (10 atoms, 3×3×3 k-mesh): 6 s (bands at 21 k-points) and 7 s (bands at 11 k-points) on 4 vCPUs (AMD EPYC).", "r²SCAN+SOC single point with band energies, 2 runs (10 atoms, 3×3×3 k-mesh): 10 s (bands at 10 k-points) and 10 s (bands at 38 k-points) on 16 vCPUs (Intel Xeon).", "r²SCAN+SOC single point with band energies, 2 runs (10 atoms, 3×3×3 k-mesh): 16 s (bands at 3 k-points) and 21 s (bands at 5 k-points) on 4 vCPUs (Intel Xeon).", "Gaussian-process model of a hybrid's correction to the bands, 3 runs: 1 s each on 4 vCPUs (AMD EPYC), summing to 3 s.", "HSE06+SOC single point with band energies (10 atoms, 16 k-points, bands at 22 k-points, light settings): 87 s on 16 vCPUs (AMD EPYC).", "BoltzTraP2, band interpolation and Boltzmann transport (10 atoms, 15 bands, 29 irreducible k-points): 4 s on 4 vCPUs (AMD EPYC).", "BoltzTraP2, band interpolation and search for valleys (10 atoms, 15 bands, 29 irreducible k-points): 2 s on 4 vCPUs (AMD EPYC).", "Together these used 33 vCPU-minutes."]}}